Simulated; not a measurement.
{"property": "binding energies and charge levels of a defect pair", "host": "germanium", "formula": "Ge", "space_group": "Fd-3m", "defect": "Sn on a site of Ge next to Sn on a site of Ge", "symbol": "Sn_Ge–Sn_Ge", "method": "The defects' values and the gaps are calculated by DFT, and not measured. The main ones are the hybrid HSE06's, with r²SCAN's beside them where those were obtained. The program is the DFT code, a plane-wave PAW code, at 420 eV, with one mean-value k-point in each supercell. In every functional the cell is held at r²SCAN's lattice, and the host's sites and the distances between them are r²SCAN's. At each charge r²SCAN relaxed many starts in the small cell (sites, bonds made or broken, spins and random moves), and the best of those in the main cell. HSE06 then relaxed the best few at the charges that might be stable, with further starts where a carrier might settle on one atom. In the main cell the lowest states' energies add r²SCAN's change from that k-point to a 2×2×2 mesh. Charged cells have Kumagai and Oba's correction (Phys. Rev. B 89, 195205), by our own code, with the static permittivity. Band edges are the perfect crystal's in the same functional, a hybrid's from a coarse mesh plus r²SCAN's change to a fine one, and they aren't shifted to the measured gap. As a check of the size, r²SCAN's lowest structures were relaxed again in the large cell. There is no spin–orbit coupling, dispersion term or vibrational energy. Each run's spin is collinear and fixed. Open shells with no net spin were tried only on dangling bonds in a covalent crystal, or where some moments had turned over by themselves. Holes on separate anions were mostly tried only with parallel spins, so their net spin is undecided.", "known_error": "Against 60 measured levels of pairs, most of them in Si and none a deep one in an oxide, this method's HSE06 missed by 0.09 eV on average and by at most 0.42, so close levels or spins may be in the wrong order, and 14 of the 60 came out metastable or at or beyond a band's edge. Against 18 measured binding energies HSE06 missed by 0.21 eV on average and by at most 0.74, nearly always binding too strongly. Other functionals' values weren't checked against measurements. Levels in wide-gap oxides and nitrides are probably less sure, since they move with the share of exact exchange. The large cell moved about 95% of r²SCAN's levels and bindings by 0.09 eV or less, though it tends to move a layered host's further. Searching 61 defects again, with three times the random moves, found a lower state in HSE06 for 5 of them, by 0.2 to 0.5 eV, and at 7 of 183 stable charges.", "definitions": "The two parts are nearest neighbours of their kinds of site, and an interstitial lies beside its partner or on an atom beside it. A binding energy is the separate parts' energy less the pair's, so it's positive where they attract. At a fixed charge the parts share it in the cheapest way that their counted states allow, which may leave a hole (h⁺) or an electron (e⁻) to the crystal. At a given Fermi level each has its own stable charge, and electrons come and go at that level. A neutral defect is the lowest of its neutral state and its charged ones with their carriers given to the crystal, at the band's edge or self-trapped. Each charge has the lowest sites, shape and spin that were found for it, so a level may join states on unlike sites. Levels are thermodynamic. Stable charges, structures and unlabelled values are HSE06's. A level at or just beyond an edge is of a localised state, and may lie inside the real gap, above all where HSE06's is too narrow. Another functional's values are for the same charges, from its own valence band, and may lie outside its own gap. They're left out where no such state was obtained in it, or its lowest isn't counted. A state isn't counted if a carrier has over 30% of its weight spread on the far half of the atoms, so shallow, hydrogen-like levels are missing, and such a donor or acceptor shows as charged across the gap. Nor is one in which the host breaks down at an extreme charge, by joining its anions with more holes than the parts bring or by further atoms leaving their sites, though most that have a milder charge's shape do count, as do most pairs with v_O at +2. Such states weren't searched in full. A state's energy is its cell's less the perfect cell's, with its electrons exchanged at the valence band's top and no reservoir for its atoms. Its nearest atoms are in Å from its middle. An atom's moment is the spin in its share of the cell, which can be a neighbour's dangling bond's. A small v is a vacancy.", "notes_with_values_in_HSE06_unless_they_name_another_method": [], "band_gap_eV": {"HSE06": 0.75, "r2SCAN": 0.35}, "binding_energies": {"at_fixed_charge": [{"reaction": "Sn_Ge(0) + Sn_Ge(0) → Sn_Ge–Sn_Ge(0)", "binding_eV": {"HSE06": -0.1, "r2SCAN": -0.11, "r2SCAN_in_the_large_cell": -0.1}}], "by_fermi_level_in_HSE06": [{"fermi_level": "the valence band's top", "reaction": "Sn_Ge(0) + Sn_Ge(0) → Sn_Ge–Sn_Ge(0)", "binding_eV": {"HSE06": -0.1}}, {"fermi_level": "mid-gap", "reaction": "Sn_Ge(0) + Sn_Ge(0) → Sn_Ge–Sn_Ge(0)", "binding_eV": {"HSE06": -0.1}}, {"fermi_level": "the conduction band's bottom", "reaction": "Sn_Ge(0) + Sn_Ge(0) → Sn_Ge–Sn_Ge(0)", "binding_eV": {"HSE06": -0.1}}], "between_neutral_defects_in_HSE06": {"binding_eV": {"HSE06": -0.1}, "with_their_carriers_in_the_crystal": []}, "further_apart_in_r2SCAN": {"charge": 0, "about": "Some pairings beyond nearest neighbours, on the nearest pair's kinds of site, each relaxed once at its spin, with no search. A negative energy means that it's bound more strongly.", "pairings": [{"sites_apart_Å": 4.01, "energy_above_the_nearest_pair_eV": {"r2SCAN": -0.09}}, {"sites_apart_Å": 4.71, "energy_above_the_nearest_pair_eV": {"r2SCAN": -0.12}}, {"sites_apart_Å": 5.68, "energy_above_the_nearest_pair_eV": {"r2SCAN": -0.1}}]}}, "stable_charges_in_HSE06": [0], "charge_transition_levels": [], "parts_alone": {"Sn_Ge": {"stable_charges_in_HSE06": [0], "charge_transition_levels": []}}, "states": [{"method": "HSE06, with r²SCAN's change to the finer mesh in its energy", "charge": 0, "stable_for_fermi_levels_eV": [0.0, 0.75], "net_spin_μB": 0, "structure": "One Sn lies on a 4-fold site of Ge, with 3 Ge at 2.58 Å and 1 Sn at 2.72 Å. One Sn lies on a 4-fold site of Ge, with 3 Ge at 2.58 Å and 1 Sn at 2.72 Å. Those two atoms are 2.72 Å apart.", "energy_eV": {"HSE06": -3464.311}, "of_which_Kumagai_Oba_correction_eV": 0, "nearest_atoms": ["Sn 0.78 -0.78 0.78", "Sn -0.78 0.78 -0.78", "Ge -2.23 -0.79 -2.23", "Ge 2.23 0.79 2.23", "Ge -2.23 2.23 0.79", "Ge 2.23 -2.23 -0.79", "Ge 0.79 2.23 -2.23", "Ge -0.79 -2.23 2.23"]}], "search": {"charges_tried": [-2, -1, 0, 1, 2], "r2SCAN_relaxations_in_the_small_cell": 125, "r2SCAN_relaxations_in_the_main_cell": 5, "HSE06_relaxations": 1}, "host_crystal": {"lattice": "relaxed in r²SCAN", "primitive_cell_Å": ["0.0000 2.8377 -2.8377", "-2.8373 -2.8377 0.0000", "0.0000 2.8377 2.8377"], "atoms_Å": ["Ge -2.1280 0.7094 -2.1283", "Ge -0.7093 2.1283 2.1283"], "static_permittivity_in_r2SCAN_xx_yy_zz": [17.6, 17.6, 17.6], "supercells": {"small": {"atoms": 64, "nearest_image_Å": 11.3}, "main": {"atoms": 216, "nearest_image_Å": 17.0, "matrix": [[3, 6, 3], [3, 0, 3], [3, 0, -3]], "k_point": [0.23, -0.23, -0.25]}, "large": {"atoms": 440, "nearest_image_Å": 23.7}}}, "run_times": ["search of many r²SCAN relaxations, four at a time, in the small cell, 6 runs (64 atoms): 463 to 1,133 s each on 16 vCPUs (AMD EPYC).", "r²SCAN relaxation, in the main cell: 79 s on 32 vCPUs (AMD EPYC).", "r²SCAN relaxation, in the main cell, 8 runs: 6 to 10 s each on one H100.", "HSE06 band edges, in the primitive cell (2 atoms): 10 s on 32 vCPUs (AMD EPYC).", "r²SCAN band edges, in the primitive cell, 2 runs (2 atoms): 6 to 20 s each on 32 vCPUs (AMD EPYC).", "HSE06 relaxation, in the main cell, 2 runs: 16 to 18 s each on one H100.", "r²SCAN single point, in the main cell on 2×2×2 k-points: 239 s on 32 vCPUs (AMD EPYC).", "r²SCAN single point, in the main cell on 2×2×2 k-points, 5 runs: 10 to 11 s each on one H100.", "r²SCAN single point, in the main cell: 5 s on one H100.", "r²SCAN relaxation, in the large cell, 2 runs: 14 to 16 s each on one H100."]}